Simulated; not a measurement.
{"property": "core-level binding energies and their shifts (XPS)", "surface": "bare Ru(0001)", "species": "SiMe3(OH) (hydroxytrimethylsilane), adsorbed whole. Its O is bonded to 1 Ru of the surface.", "structure_from": "r²SCAN+rVV10 in our DFT code relaxed it, after a search with a learned potential. It's the lowest structure found in which the adsorbate stays whole, and its reactions, which may lead lower, weren't searched for. In that functional it lies at -1.10 eV from the clean slab and the free adsorbate.", "series": ["Core levels after adsorption of trimethylsilyl compounds, Me3SiX, on bare Ru(0001), changing the group X", "Core levels after adsorption of SiMe3(OH) on the close-packed faces of bare metals, changing the metal", "Core levels after adsorption of SiMe3(OH) on the metals, nitrides and oxides that meet in selective deposition, changing the surface", "Core levels after adsorption of SiMe3(OH) on Ru(0001), changing how the surface is ended"], "slab": "The slab was cut from the bulk crystal, with 4 atomic layers. The lowest 2 are held at the bulk's places. Here its cell has 64 Ru, Si, 3 C, 10 H and O in all, on 1.01 nm², which makes 0.99 of the added species per nm².", "definition": "A binding energy is the energy that takes one electron out of that atom's core shell, with the other electrons relaxed and the nuclei held, as in the main line of an X-ray photoelectron spectrum (XPS). It counts from the Fermi level. For a shift from a gas, the clean face's work function is added. A shift is this line less the other, so that a positive one is a higher binding energy. Its initial-state part is the change in the depth of the shell's Kohn–Sham level without a hole, and its final-state part is the rest, which is negative where the hole is better screened. Satellites, multiplets and vibrations are left out.", "method": "Plane-wave PAW DFT in VASP 6.6.1, in r²SCAN, RPBE and PBEsol, all on that one structure, with a cutoff of 450 eV, real-space projectors, Gaussian smearing of 0.15 eV, a shifted 3×3 mesh, and the Coulomb kernel cut off across the vacuum. The PAW files are Ru, Si_GW, C, H and O. Each energy is the difference of two self-consistent total energies, with and without the hole (ΔSCF). The hole is spherical and has no spin, and the rest of the core is frozen. The runs have no spin. The electron goes to the Fermi level. Our own classical correction, for a charge and its mirror image with the calculated dipole, takes out the repulsion of the hole's periodic images. Charges are Bader's, from critic2, and count the hole's own. They're only a rough guide to a shift, since a hole makes its atom's basin swell, and the border between two atoms of one element moves easily. So a species' gain of Bader electrons overstates what the hole draws from the slab, most of all where its atom is bonded to the surface. A bond here is a distance within about 0.4 Å of the sum of two covalent radii.", "scale": "The calculation gives only differences, so each functional is made to match one measured line of each element, which no shift depends on: Si 2p3/2 at 107.1 eV in SiH4 gas (our estimate from the 107.3 eV that Ozaki et al., 2016 give for Si 2p, which we take for the doublet's centre); O 1s at 539.9 eV in H2O gas (as given by Ozaki et al., 2016); C 1s at 290.84 eV in CH4 gas (as given by Wang and Chong, 2025); Ru 3d5/2 at 280 eV from the Fermi level in ruthenium (as given by the X-Ray Data Booklet).", "known_errors": "Our lab check was on faces of metals, clean and with atoms or small molecules. r²SCAN missed 19 measured shifts of the substrate's own top atoms by 0.07 eV on average, or 20% of their mean size (RPBE by 0.06 eV and PBEsol by 0.06 eV), and by 0.1 at most, and had the right sign in 15 of the 15 of 0.2 eV or more. It missed 34 binding energies by 0.20 eV on average, or 0.05% (RPBE by 0.26 eV and PBEsol by 0.27 eV), and by 0.7 at most. In a change of those from one species or surface to another it missed by 0.29 eV, or 23% of the changes' mean size. That met our own marks. It had no case like this one, with such a species on this sort of substrate, so these values' errors may be larger. On the molecules by which we chose the PAW files, r²SCAN's shifts differed on average from those of all-electron PySCF, whose whole core relaxes, by 0.18 eV for Si (7%; 6 molecules; 0.11 eV in the final-state part alone), 0.03 eV for O (2%; 8 molecules; 0.05 eV in the final-state part alone), 0.05 eV for C (1%; 10 molecules; 0.03 eV in the final-state part alone) and 0.34 eV for Ru (5%; 3 molecules; 0.07 eV in the final-state part alone). In tests on Al, Cu or Ru, a line moved by 0.02 eV on average and 0.07 at most with the holes twice as far apart, at the same coverage (6 holes, in PBEsol); by 0.01 eV on average and 0.02 at most with a finer k-mesh (6 holes, in PBEsol); by 0.04 eV on average and 0.14 at most with a cutoff of 600 eV and exact projectors (6 holes, in r²SCAN). At the top of a tall species the holes' distance moved one by 0.11 eV. No thicker slab of a metal was tested. No shift of a surface species from a free molecule was checked against measurements, and such a one also has the error of the face's vacuum level. The lines are for this coverage, and include the field of the species in the other cells. In three PBEsol tests outside metals, a quarter of the coverage moved a line by 0.14 to 0.37 eV, or 14 to 27% of the species' change to the vacuum level. A line also depends on its structure: bonds 0.02 Å shorter moved one molecule's Hf 4f by 0.22 eV.", "substrate": {"about": "Its own lines are of a hole in a supercell of 96 atoms of the bulk crystal, at the slab's calculated lattice. The scales' crystals have lattices of their own, so even a pure metal's line can differ a little from the one that sets its scale.", "binding_energy_eV": {"Ru 3d5/2": {"r²SCAN": 279.99, "RPBE": 280.0, "PBEsol": 279.99}}, "clean_face's_work_function_eV": {"r²SCAN": 5.05, "RPBE": 4.87, "PBEsol": 5.17}, "work_function_with_the_species_in_r²SCAN_eV": 3.94}, "lines": [{"line": "Si 2p3/2", "atom": "Si1", "which_is": "Si in SiMe3(OH), bonded to O and 3 C", "atoms_like_it_with_itself": 1, "bond_lengths_ang": {"O": [1.7], "C": [1.85, 1.86, 1.86]}, "height_over_the_clean_face's_outermost_heavy_atom_ang": 3.6, "doubt": "With a hole in every cell the work function is under 2 eV, so the species probably draws too many electrons. In one such test, putting the holes twice as far apart cut those by 30%, and the line by 0.11 eV.", "binding_energy_eV": {"r²SCAN": 101.25, "RPBE": 101.2, "PBEsol": 101.06}, "shifts": [{"from": "free SiMe3(OH)'s Si bonded to O and 3 C", "eV": {"r²SCAN": -0.17, "RPBE": -0.32, "PBEsol": -0.23}, "initial-state_part_in_r²SCAN_eV": 1.63, "final-state_part_in_r²SCAN_eV": -1.8}], "in_r²SCAN": {"bader_charge_without_and_with_the_hole_e": [2.89, 2.21], "species'_gain_of_bader_electrons_with_the_hole": 0.36, "correction_for_the_hole's_images_already_included_eV": -0.15}}, {"line": "O 1s", "atom": "O2", "which_is": "O in SiMe3(OH), bonded to H and Si, and to Ru of the surface", "atoms_like_it_with_itself": 1, "bond_lengths_ang": {"H": [0.97], "Si": [1.7], "surface Ru": [2.22]}, "height_over_the_clean_face's_outermost_heavy_atom_ang": 2.2, "binding_energy_eV": {"r²SCAN": 532.41, "RPBE": 532.33, "PBEsol": 532.34}, "shifts": [{"from": "free SiMe3(OH)'s O bonded to H and Si", "eV": {"r²SCAN": -0.67, "RPBE": -0.83, "PBEsol": -0.63}, "initial-state_part_in_r²SCAN_eV": 2.37, "final-state_part_in_r²SCAN_eV": -3.04}], "in_r²SCAN": {"bader_charge_without_and_with_the_hole_e": [-1.44, -1.0], "species'_gain_of_bader_electrons_with_the_hole": 0.44, "correction_for_the_hole's_images_already_included_eV": -0.03}}, {"line": "C 1s", "atom": "C3", "which_is": "C in SiMe3(OH), bonded to 3 H and Si", "atoms_like_it_with_itself": 3, "bond_lengths_ang": {"H": [1.09, 1.09, 1.1], "Si": [1.85]}, "height_over_the_clean_face's_outermost_heavy_atom_ang": 3.5, "binding_energy_eV": {"r²SCAN": 284.01, "RPBE": 284.05, "PBEsol": 283.92}, "shifts": [{"from": "free SiMe3(OH)'s C bonded to 3 H and Si (the one at 289.81 eV in r²SCAN, 1.86 Å from its heavy neighbour)", "eV": {"r²SCAN": -0.75, "RPBE": -0.86, "PBEsol": -0.77}, "initial-state_part_in_r²SCAN_eV": 1.31, "final-state_part_in_r²SCAN_eV": -2.06}], "in_r²SCAN": {"bader_charge_without_and_with_the_hole_e": [-0.78, -1.45], "species'_gain_of_bader_electrons_with_the_hole": 0.32, "range_of_the_like_atoms'_initial-state_shifts_from_this_one_eV": [-0.02, 0.17], "correction_for_the_hole's_images_already_included_eV": -0.12}}, {"line": "Ru 3d5/2", "atom": "Ru4", "which_is": "surface Ru bonded to 9 Ru, and to O of the species", "atoms_like_it_with_itself": 1, "bond_lengths_ang": {"Ru": "2.60 to 2.73", "species O": [2.22]}, "height_over_the_clean_face's_outermost_heavy_atom_ang": 0.0, "binding_energy_eV": {"r²SCAN": 279.83, "RPBE": 279.82, "PBEsol": 279.86}, "shifts": [{"from": "the substrate's own line", "eV": {"r²SCAN": -0.16, "RPBE": -0.17, "PBEsol": -0.13}, "initial-state_part_in_r²SCAN_eV": -0.11, "final-state_part_in_r²SCAN_eV": -0.05}], "in_r²SCAN": {"bader_charge_without_and_with_the_hole_e": [0.12, -0.16], "correction_for_the_hole's_images_already_included_eV": 0.0}}], "agreement_of_the_functionals": {"shifts_whose_sign_they_agree_on": 4, "shifts_whose_sign_they_disagree_on": 0, "their_mean_span": "0.13 eV, or 29% of the shifts' mean size"}, "clean_face's_top_atoms'_binding_energies_in_r²SCAN_eV": ["Ru bonded to 9 Ru, 0.0 Å deep: 279.65", "Ru bonded to 12 Ru, 2.0 Å deep: 280.16"], "structure": {"about": "In Å, with z along the outward normal. The atoms with lines are numbered, and the rest of the species and the slab's nearest atoms follow.", "cell_ang": [[10.788, 0.0, 0.0], [-5.394, 9.343, 0.0], [0.0, 0.0, 23.0]], "atoms": ["Si1 0.00 0.00 0.00", "O2 0.05 -1.07 -1.32", "C3 1.52 1.06 -0.12", "Ru4 0.00 -0.89 -3.53", "H 1.61 1.69 0.77", "H 1.48 1.73 -0.98", "H 2.43 0.46 -0.21", "C 0.02 -1.10 1.50", "H -0.86 -1.76 1.52", "H 0.00 -0.51 2.42", "H 0.91 -1.73 1.52", "C -1.55 1.02 -0.09", "H -1.65 1.64 0.81", "H -1.54 1.70 -0.95", "H -2.45 0.39 -0.17", "H -0.23 -1.98 -1.15", "Ru -1.34 -0.12 -5.62", "Ru 1.35 -0.12 -5.62", "Ru 1.36 1.46 -3.57", "Ru 0.00 -2.46 -5.62", "Ru -1.36 1.46 -3.57", "Ru 2.73 -0.90 -3.58", "Ru -2.72 -0.90 -3.58", "Ru 1.36 -3.26 -3.58", "Ru -1.36 -3.26 -3.58", "Ru -2.70 -5.56 -3.57", "Ru 2.70 -5.56 -3.57"]}, "run_times": ["the ground state of a slab in VASP, in PBEsol and then RPBE and then r²SCAN (79 atoms): 1,413 s on 16 vCPUs (Intel Xeon).", "a core hole of a slab in VASP, in PBEsol and then RPBE and then r²SCAN, 4 runs (79 atoms): 1,298 to 2,048 s each on 16 vCPUs (AMD EPYC, Intel Xeon)."]}